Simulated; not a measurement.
{"pair": "H–Cs", "atomic_numbers": [1, 55], "series": ["Short-range repulsion between H and another atom", "Short-range repulsion between Cs and another atom"], "about": "The energy of two neutral atoms as they're pushed together, over that of the separate atoms in the same method. It sets how an ion scatters and slows in plasma etching, sputtering and implantation. Each value is that of the lowest electronic state found with the nuclei at rest. A real collision can be too fast to stay in that state, and can eject electrons, and in a solid the neighbours change the last few eV.", "method": "All-electron calculations in PySCF, spin-unrestricted, with scalar relativity (spin-free X2C), Gaussian nuclei, density fitting and no spin–orbit coupling. The basis is Dyall's uncontracted all-electron triple-zeta one, to which we added even-tempered diffuse functions, and d and f functions in its gaps. It has no counterpoise correction. Of the functionals, r²SCAN is the main one, and only ωB97M-V has a term for dispersion.", "search": "At each distance r²SCAN searched the spins and the numbers of filled σ, π, δ and φ orbitals, in the like double-zeta basis, with real orbitals and the symmetry C2v. It moved one electron at a time, tried the neighbouring distances' configurations and orbitals, and tried opposite spins on the two atoms. The other methods ranked up to twelve of its configurations within 2 eV of its lowest, in that basis. Its own lowest few and each of theirs were then run in the triple-zeta basis, where each method gives its lowest. They all start from r²SCAN's orbitals, so they can miss a state that it puts higher or lacks, as where Hartree–Fock would part the two spins further, or slide into another of the same symmetry. No solution's stability was tested, so one may be a saddle point, and too high. For each free atom, up to eight within 2 eV were run in every method. A d-block atom was also run from every high-spin filling of its s and d orbitals, and of their hybrids. Under about 100 eV, Hartree–Fock then made a like search of its own for the pair, and gives the lower of its two results. MP2 and CCSD(T) weren't run on that search's states.", "correlated_methods": "CCSD(T) is unrestricted MP2 in the triple-zeta basis, plus the difference between CCSD(T) and MP2 in the double-zeta one, without its highest empty orbitals. For the pair it's the lowest over the configurations that are lowest in r²SCAN, ωB97M-V or MP2. A run with an amplitude over 0.6 has broken down, and isn't counted, for the pair or for an atom. CCSD(T) also needs the same Hartree–Fock determinant in both bases. So under 100 eV it isn't given where a jump in the difference between their MP2 correlation energies suggests otherwise, as at about 0.2% of points. MP2 and CCSD(T) correlate the outer 28 of the 56 electrons, and are given only at distances where a gap still lies between those and the rest. In MP2 tests of four heavy pairs that freeze shallow shells, that raised the repulsion by up to 4% at 20 to 110 eV, and by up to 16% at a few eV.", "formulas": "ZBL, Kr–C and Molière aren't calculations of this pair. They're the general screened Coulomb formulas that simulators of sputtering and implantation use, with the last two on Firsov's screening length, as in SDTrimSP's manual (Mutzke et al., report IPP 2019-02).", "numerical_checks": "A sample of 89 pairs was searched again, about twice as widely. Atoms with open d shells are the hardest to search, and there is one such atom in 39 of those pairs, and two in 14. Of the sample's 1845 distances, the second search was over 0.05 eV lower at 5 (at worst by 0.08 eV, for Mg–La at 2.2 Å, or 4% of its energy of 2.11 eV), and the first at 4 (at worst by 0.12 eV, for Br–Zr at 2 Å, or 7.1% of its energy of -1.67 eV). At 24 test geometries of 12 pairs, a much finer grid, exact integrals on the same density, and dropping fewer nearly dependent functions each moved r²SCAN's repulsion by at most 0.004 eV, and at most 0.7%.", "lab_check": "This sort of pair hasn't been checked against measurements, which we have only for pairs of noble gases. Pairs of noble gases missed our check against 26 curves of 14 pairs, which were fitted to the scattering of fast beams between 1954 and 1974, and mostly come from one review (Leonas, Sov. Phys. Usp. 15, 266 (1973)). At the middles of those curves, from 0.4 to 78 eV, r²SCAN's closest approach is off by a mean 5.4% (the mark was 5%, the signed mean is +3.7% and the worst 13%), CCSD(T)'s by 5.4% and the ZBL formula's by 9.7%. In its changes between pairs, of a mean 0.61 Å, r²SCAN is off by 21% (the mark was a third), with the right sign in 219 of the 222 over 0.1 Å.", "doubts": ["Some of these results are doubtful; see the notes after them."], "free_atoms_in_r²SCAN": {"H": {"spin": 1, "highest_filled_level_eV": -8.03}, "Cs": {"spin": 1, "highest_filled_level_eV": -2.32}}, "energies_eV": [{"distance_Å": 0.05, "r²SCAN": 10209.8, "LDA": 10208.9, "PBE0": 10209.2, "ωB97M-V": 10209.2, "Hartree–Fock": 10210.9, "MP2": 10209.3, "CCSD(T)": 10209.3, "ZBL": 10769.3, "Kr–C": 10616.9, "Molière": 10096.4}, {"distance_Å": 0.07, "r²SCAN": 6372.0, "LDA": 6370.7, "PBE0": 6371.3, "ωB97M-V": 6371.4, "Hartree–Fock": 6373.1, "MP2": 6371.5, "CCSD(T)": 6371.4, "ZBL": 6753.6, "Kr–C": 6594.2, "Molière": 6280.8}, {"distance_Å": 0.1, "r²SCAN": 3699.5, "LDA": 3698.3, "PBE0": 3698.9, "ωB97M-V": 3698.9, "Hartree–Fock": 3700.5, "MP2": 3698.8, "CCSD(T)": 3698.7, "ZBL": 3954.8, "Kr–C": 3809.4, "Molière": 3640.2}, {"distance_Å": 0.125, "r²SCAN": 2567.8, "LDA": 2566.7, "PBE0": 2567.3, "ωB97M-V": 2567.3, "Hartree–Fock": 2568.9, "MP2": 2567.0, "CCSD(T)": 2567.0, "ZBL": 2757.5, "Kr–C": 2632.1, "Molière": 2519.7}, {"distance_Å": 0.15, "r²SCAN": 1885.9, "LDA": 1884.6, "PBE0": 1885.3, "ωB97M-V": 1885.3, "Hartree–Fock": 1887.1, "MP2": 1885.1, "CCSD(T)": 1885.0, "ZBL": 2017.8, "Kr–C": 1913.3, "Molière": 1834.5}, {"distance_Å": 0.2, "r²SCAN": 1135.0, "LDA": 1133.4, "PBE0": 1134.7, "ωB97M-V": 1134.8, "Hartree–Fock": 1137.1, "MP2": 1135.0, "CCSD(T)": 1134.9, "ZBL": 1186.0, "Kr–C": 1116.9, "Molière": 1077.4}, {"distance_Å": 0.25, "r²SCAN": 736.0, "LDA": 734.5, "PBE0": 735.9, "ωB97M-V": 736.0, "Hartree–Fock": 738.7, "MP2": 736.8, "CCSD(T)": 736.6, "ZBL": 755.7, "Kr–C": 710.8, "Molière": 694.9}, {"distance_Å": 0.3, "r²SCAN": 497.0, "LDA": 495.8, "PBE0": 497.0, "ωB97M-V": 497.0, "Hartree–Fock": 499.5, "MP2": 497.7, "CCSD(T)": 497.3, "ZBL": 508.0, "Kr–C": 478.3, "Molière": 477.7}, {"distance_Å": 0.35, "r²SCAN": 348.4, "LDA": 347.4, "PBE0": 348.4, "ωB97M-V": 348.5, "Hartree–Fock": 350.7, "MP2": 349.0, "CCSD(T)": 348.9, "ZBL": 355.1, "Kr–C": 334.8, "Molière": 343.8}, {"distance_Å": 0.4, "r²SCAN": 253.5, "LDA": 252.7, "PBE0": 253.6, "ωB97M-V": 253.8, "Hartree–Fock": 255.6, "MP2": 254.0, "CCSD(T)": 254.0, "ZBL": 255.9, "Kr–C": 241.3, "Molière": 255.8}, {"distance_Å": 0.45, "r²SCAN": 190.8, "LDA": 189.6, "PBE0": 190.8, "ωB97M-V": 190.7, "Hartree–Fock": 192.5, "MP2": 190.6, "CCSD(T)": 190.5, "ZBL": 189.0, "Kr–C": 178.0, "Molière": 195.2}, {"distance_Å": 0.5, "r²SCAN": 147.1, "LDA": 145.8, "PBE0": 147.0, "ωB97M-V": 146.9, "Hartree–Fock": 148.9, "MP2": 146.8, "CCSD(T)": 146.7, "ZBL": 142.5, "Kr–C": 133.8, "Molière": 151.8}, {"distance_Å": 0.6, "r²SCAN": 91.31, "LDA": 90.12, "PBE0": 91.25, "ωB97M-V": 91.13, "Hartree–Fock": 93.35, "MP2": 91.14, "CCSD(T)": 91.15, "ZBL": 85.06, "Kr–C": 79.21, "Molière": 95.5}, {"distance_Å": 0.7, "r²SCAN": 58.29, "LDA": 57.34, "PBE0": 58.3, "ωB97M-V": 58.16, "Hartree–Fock": 60.24, "MP2": 58.32, "CCSD(T)": 58.26, "ZBL": 53.4, "Kr–C": 49.2, "Molière": 62.35}, {"distance_Å": 0.8, "r²SCAN": 37.82, "LDA": 37.09, "PBE0": 37.85, "ωB97M-V": 37.72, "Hartree–Fock": 39.41, "MP2": 38.13, "CCSD(T)": 37.91, "ZBL": 34.82, "Kr–C": 31.74, "Molière": 41.72}, {"distance_Å": 0.9, "r²SCAN": 24.89, "LDA": 24.43, "PBE0": 24.99, "ωB97M-V": 24.95, "Hartree–Fock": 26.28, "MP2": 25.2, "CCSD(T)": 25.08, "ZBL": 23.39, "Kr–C": 21.08, "Molière": 28.41}, {"distance_Å": 1.0, "r²SCAN": 16.68, "LDA": 16.3, "PBE0": 16.79, "ωB97M-V": 16.91, "Hartree–Fock": 17.96, "MP2": 17.02, "CCSD(T)": 16.87, "ZBL": 16.08, "Kr–C": 14.34, "Molière": 19.61}, {"distance_Å": 1.1, "r²SCAN": 11.44, "LDA": 11.1, "PBE0": 11.55, "ωB97M-V": 11.69, "Hartree–Fock": 12.65, "MP2": 11.8, "CCSD(T)": 11.65, "ZBL": 11.27, "Kr–C": 9.937, "Molière": 13.67}, {"distance_Å": 1.2, "r²SCAN": 7.771, "LDA": 7.367, "PBE0": 7.886, "ωB97M-V": 7.915, "Hartree–Fock": 9.212, "MP2": 8.317, "CCSD(T)": 7.981, "ZBL": 8.023, "Kr–C": 6.989, "Molière": 9.614}, {"distance_Å": 1.3, "r²SCAN": 5.119, "LDA": 4.73, "PBE0": 5.232, "ωB97M-V": 5.254, "Hartree–Fock": 6.894, "MP2": 5.614, "CCSD(T)": 5.353, "ZBL": 5.796, "Kr–C": 4.975, "Molière": 6.808}, {"distance_Å": 1.4, "r²SCAN": 3.22, "LDA": 2.846, "PBE0": 3.328, "ωB97M-V": 3.332, "Hartree–Fock": 4.928, "MP2": 3.675, "CCSD(T)": 3.445, "ZBL": 4.24, "Kr–C": 3.576, "Molière": 4.85}, {"distance_Å": 1.5, "r²SCAN": 1.828, "LDA": 1.468, "PBE0": 1.929, "ωB97M-V": 1.908, "Hartree–Fock": 3.453, "MP2": 2.247, "CCSD(T)": 2.03, "ZBL": 3.138, "Kr–C": 2.591, "Molière": 3.473}, {"distance_Å": 1.6, "r²SCAN": 0.788, "LDA": 0.445, "PBE0": 0.883, "ωB97M-V": 0.836, "Hartree–Fock": 2.324, "MP2": 1.175, "CCSD(T)": 0.963, "ZBL": 2.347, "Kr–C": 1.889, "Molière": 2.498}, {"distance_Å": 1.8, "r²SCAN": -0.586, "LDA": -0.887, "PBE0": -0.496, "ωB97M-V": -0.598, "Hartree–Fock": 0.776, "MP2": -0.245, "CCSD(T)": -0.462, "ZBL": 1.351, "Kr–C": 1.02, "Molière": 1.307}, {"distance_Å": 2.0, "r²SCAN": -1.347, "LDA": -1.606, "PBE0": -1.255, "ωB97M-V": -1.405, "Hartree–Fock": -0.133, "MP2": -1.033, "CCSD(T)": -1.262, "ZBL": 0.806, "Kr–C": 0.56, "Molière": 0.693}], "closest_approach": {"about": "The turning point of a head-on collision with that energy in the centre-of-mass frame, by interpolating each method's energies.", "values": [{"energy_eV": 1, "distance_Å": {"r²SCAN": 1.577, "LDA": 1.542, "PBE0": 1.587, "ωB97M-V": 1.583, "Hartree–Fock": 1.766, "MP2": 1.619, "CCSD(T)": 1.596, "ZBL": 1.915, "Kr–C": 1.807, "Molière": 1.884}, "formulas'_errors_in_%_of_r²SCAN's_distance": {"ZBL": 21.4, "Kr–C": 14.6, "Molière": 19.5}, "of_the_methods_but_Hartree–Fock": {"spread_in_%_of_r²SCAN's_distance": 4.9, "against_ZBL": "all stop the atoms closer together"}}, {"energy_eV": 3, "distance_Å": {"r²SCAN": 1.414, "LDA": 1.39, "PBE0": 1.421, "ωB97M-V": 1.421, "Hartree–Fock": 1.537, "MP2": 1.444, "CCSD(T)": 1.428, "ZBL": 1.515, "Kr–C": 1.454, "Molière": 1.544}, "formulas'_errors_in_%_of_r²SCAN's_distance": {"ZBL": 7.2, "Kr–C": 2.8, "Molière": 9.2}, "of_the_methods_but_Hartree–Fock": {"spread_in_%_of_r²SCAN's_distance": 3.8, "against_ZBL": "all stop the atoms closer together"}}, {"energy_eV": 10, "distance_Å": {"r²SCAN": 1.135, "LDA": 1.126, "PBE0": 1.138, "ωB97M-V": 1.141, "Hartree–Fock": 1.173, "MP2": 1.148, "CCSD(T)": 1.141, "ZBL": 1.135, "Kr–C": 1.098, "Molière": 1.189}, "formulas'_errors_in_%_of_r²SCAN's_distance": {"ZBL": -0.1, "Kr–C": -3.3, "Molière": 4.7}, "of_the_methods_but_Hartree–Fock": {"spread_in_%_of_r²SCAN's_distance": 1.9, "against_ZBL": "they disagree on the sign"}}, {"energy_eV": 30, "distance_Å": {"r²SCAN": 0.855, "LDA": 0.85, "PBE0": 0.855, "ωB97M-V": 0.855, "Hartree–Fock": 0.867, "MP2": 0.857, "CCSD(T)": 0.856, "ZBL": 0.837, "Kr–C": 0.813, "Molière": 0.886}, "formulas'_errors_in_%_of_r²SCAN's_distance": {"ZBL": -2.1, "Kr–C": -4.9, "Molière": 3.6}, "of_the_methods_but_Hartree–Fock": {"spread_in_%_of_r²SCAN's_distance": 0.8, "against_ZBL": "all stop the atoms farther apart"}}, {"energy_eV": 100, "distance_Å": {"r²SCAN": 0.58, "LDA": 0.578, "PBE0": 0.58, "ωB97M-V": 0.58, "Hartree–Fock": 0.585, "MP2": 0.58, "CCSD(T)": 0.58, "ZBL": 0.567, "Kr–C": 0.554, "Molière": 0.59}, "formulas'_errors_in_%_of_r²SCAN's_distance": {"ZBL": -2.2, "Kr–C": -4.5, "Molière": 1.6}, "of_the_methods_but_Hartree–Fock": {"spread_in_%_of_r²SCAN's_distance": 0.5, "against_ZBL": "all stop the atoms farther apart"}}, {"energy_eV": 300, "distance_Å": {"r²SCAN": 0.3728, "LDA": 0.3724, "PBE0": 0.3729, "ωB97M-V": 0.3729, "Hartree–Fock": 0.374, "MP2": 0.3732, "CCSD(T)": 0.3731, "ZBL": 0.3752, "Kr–C": 0.3663, "Molière": 0.3725}, "formulas'_errors_in_%_of_r²SCAN's_distance": {"ZBL": 0.6, "Kr–C": -1.8, "Molière": -0.1}, "of_the_methods_but_Hartree–Fock": {"spread_in_%_of_r²SCAN's_distance": 0.2, "against_ZBL": "all stop the atoms closer together"}}, {"energy_eV": 1000, "distance_Å": {"r²SCAN": 0.214, "LDA": 0.2138, "PBE0": 0.2139, "ωB97M-V": 0.214, "Hartree–Fock": 0.2142, "MP2": 0.214, "CCSD(T)": 0.214, "ZBL": 0.2181, "Kr–C": 0.2115, "Molière": 0.2079}, "formulas'_errors_in_%_of_r²SCAN's_distance": {"ZBL": 1.9, "Kr–C": -1.1, "Molière": -2.8}, "of_the_methods_but_Hartree–Fock": {"spread_in_%_of_r²SCAN's_distance": 0.1, "against_ZBL": "all stop the atoms closer together"}}, {"energy_eV": 3000, "distance_Å": {"r²SCAN": 0.1138, "LDA": 0.1138, "PBE0": 0.1138, "ωB97M-V": 0.1138, "Hartree–Fock": 0.1138, "MP2": 0.1138, "CCSD(T)": 0.1138, "ZBL": 0.1188, "Kr–C": 0.1157, "Molière": 0.1126}, "formulas'_errors_in_%_of_r²SCAN's_distance": {"ZBL": 4.4, "Kr–C": 1.6, "Molière": -1.0}, "of_the_methods_but_Hartree–Fock": {"spread_in_%_of_r²SCAN's_distance": 0.0, "against_ZBL": "all stop the atoms closer together"}}]}, "momentum_transfer_cross_section": {"about": "The classical scattering integral of 1 − cos θ over the impact area, at that energy in the centre-of-mass frame, by our own quadrature. A calculated curve counts only where it's positive, so the pair's attraction is left out. The nuclear stopping is the energy that the moving atom loses to one at rest, integrated over the impact area, and so is that area times half its loss in a head-on collision. It's for the elements' mean masses, and leaves out electronic stopping.", "values": [{"energy_eV": 100, "area_Å²": {"r²SCAN": 1.4, "LDA": 1.39, "PBE0": 1.4, "ωB97M-V": 1.4, "Hartree–Fock": 1.42, "MP2": 1.4, "CCSD(T)": 1.4, "ZBL": 1.32, "Kr–C": 1.25, "Molière": 1.46}, "formulas'_errors_in_%_of_r²SCAN's_area": {"ZBL": -6.0, "Kr–C": -10.6, "Molière": 4.1}, "nuclear_stopping": {"H on Cs": {"energy_in_the_laboratory_eV": 101, "eV_Å²": {"r²SCAN": 2.11, "ZBL": 1.98}}, "Cs on H": {"energy_in_the_laboratory_eV": 13285, "eV_Å²": {"r²SCAN": 278.0, "ZBL": 261.0}}}}, {"energy_eV": 300, "area_Å²": {"r²SCAN": 0.621, "LDA": 0.617, "PBE0": 0.62, "ωB97M-V": 0.62, "Hartree–Fock": 0.625, "MP2": 0.62, "CCSD(T)": 0.62, "ZBL": 0.609, "Kr–C": 0.582, "Molière": 0.632}, "formulas'_errors_in_%_of_r²SCAN's_area": {"ZBL": -1.9, "Kr–C": -6.3, "Molière": 1.8}, "nuclear_stopping": {"H on Cs": {"energy_in_the_laboratory_eV": 302, "eV_Å²": {"r²SCAN": 2.8, "ZBL": 2.75}}, "Cs on H": {"energy_in_the_laboratory_eV": 39855, "eV_Å²": {"r²SCAN": 370.0, "ZBL": 363.0}}}}, {"energy_eV": 1000, "area_Å²": {"r²SCAN": 0.221, "LDA": 0.221, "PBE0": 0.221, "ωB97M-V": 0.221, "Hartree–Fock": 0.222, "MP2": 0.222, "CCSD(T)": 0.222, "ZBL": 0.226, "Kr–C": 0.214, "Molière": 0.213}, "formulas'_errors_in_%_of_r²SCAN's_area": {"ZBL": 1.9, "Kr–C": -3.5, "Molière": -3.8}, "nuclear_stopping": {"H on Cs": {"energy_in_the_laboratory_eV": 1008, "eV_Å²": {"r²SCAN": 3.33, "ZBL": 3.4}}, "Cs on H": {"energy_in_the_laboratory_eV": 132851, "eV_Å²": {"r²SCAN": 440.0, "ZBL": 448.0}}}}, {"energy_eV": 3000, "area_Å²": {"r²SCAN": 0.0715, "LDA": 0.0714, "PBE0": 0.0715, "ωB97M-V": 0.0715, "Hartree–Fock": 0.0716, "MP2": 0.0715, "CCSD(T)": 0.0715, "ZBL": 0.076, "Kr–C": 0.0717, "Molière": 0.0689}, "formulas'_errors_in_%_of_r²SCAN's_area": {"ZBL": 6.4, "Kr–C": 0.3, "Molière": -3.6}, "nuclear_stopping": {"H on Cs": {"energy_in_the_laboratory_eV": 3023, "eV_Å²": {"r²SCAN": 3.23, "ZBL": 3.43}}, "Cs on H": {"energy_in_the_laboratory_eV": 398552, "eV_Å²": {"r²SCAN": 426.0, "ZBL": 453.0}}}}]}, "electronic_states": {"about": "In r²SCAN. The screening is the energy as a share of the bare nuclei's repulsion. The spin is the excess of electrons with one spin over those with the other, or 2S. Where S² is well over S(S + 1), the determinant mixes several spin states, and its spin needn't be the true ground state's. Other methods' spins are given where their lowest configuration's differs. A dipole is positive if the second atom's end is. The next configuration's energy is over the lowest's, and is given only where one that was run lies within 1 eV. It has to differ in its numbers of σ, π, δ or φ electrons, or of doubly filled orbitals.", "values": [{"distance_Å": 0.05, "screening": 0.645, "electrons": "24 σ, 24 π, 8 δ", "spin": 0, "S²": 0.56, "highest_filled_level_eV": -3.12, "dipole_D": 0.21, "next_configuration_eV": 0.32, "starts_tried": 11}, {"distance_Å": 0.07, "screening": 0.563, "electrons": "24 σ, 24 π, 8 δ", "spin": 0, "S²": 0.6, "highest_filled_level_eV": -3.09, "dipole_D": 0.06, "next_configuration_eV": 0.26, "starts_tried": 13}, {"distance_Å": 0.1, "screening": 0.467, "electrons": "24 σ, 24 π, 8 δ", "spin": 0, "S²": 0.57, "highest_filled_level_eV": -3.08, "dipole_D": 0.07, "next_configuration_eV": 0.26, "starts_tried": 12}, {"distance_Å": 0.125, "screening": 0.405, "electrons": "24 σ, 24 π, 8 δ", "spin": 0, "S²": 0.55, "highest_filled_level_eV": -3.09, "dipole_D": 0.11, "next_configuration_eV": 0.28, "starts_tried": 12}, {"distance_Å": 0.15, "screening": 0.357, "electrons": "24 σ, 24 π, 8 δ", "spin": 0, "S²": 0.59, "highest_filled_level_eV": -3.06, "dipole_D": 0.09, "next_configuration_eV": 0.23, "starts_tried": 12}, {"distance_Å": 0.2, "screening": 0.287, "electrons": "24 σ, 24 π, 8 δ", "spin": 2, "S²": 2.0, "highest_filled_level_eV": -2.15, "dipole_D": -0.41, "spin_in_other_methods": {"LDA": 0, "PBE0": 0, "ωB97M-V": 0, "Hartree–Fock": 0, "MP2": 0, "CCSD(T)": 0}, "next_configuration_eV": 0.01, "starts_tried": 12}, {"distance_Å": 0.25, "screening": 0.232, "electrons": "24 σ, 24 π, 8 δ", "spin": 0, "S²": 0.59, "highest_filled_level_eV": -2.6, "dipole_D": 1.96, "spin_in_other_methods": {"Hartree–Fock": 2}, "next_configuration_eV": 0.01, "starts_tried": 12}, {"distance_Å": 0.3, "screening": 0.188, "electrons": "24 σ, 24 π, 8 δ", "spin": 2, "S²": 2.0, "highest_filled_level_eV": -2.37, "dipole_D": -0.25, "spin_in_other_methods": {"LDA": 0, "PBE0": 0, "ωB97M-V": 0, "CCSD(T)": 0}, "next_configuration_eV": 0.01, "starts_tried": 13}, {"distance_Å": 0.35, "screening": 0.154, "electrons": "24 σ, 24 π, 8 δ", "spin": 2, "S²": 2.0, "highest_filled_level_eV": -2.37, "dipole_D": -0.03, "spin_in_other_methods": {"LDA": 0, "ωB97M-V": 0}, "starts_tried": 13}, {"distance_Å": 0.4, "screening": 0.128, "electrons": "24 σ, 24 π, 8 δ", "spin": 2, "S²": 2.0, "highest_filled_level_eV": -2.23, "dipole_D": 0.27, "starts_tried": 13}, {"distance_Å": 0.45, "screening": 0.108, "electrons": "24 σ, 24 π, 8 δ", "spin": 0, "S²": 0.66, "highest_filled_level_eV": -2.83, "dipole_D": 0.64, "next_configuration_eV": 0.12, "starts_tried": 12}, {"distance_Å": 0.5, "screening": 0.0929, "electrons": "24 σ, 24 π, 8 δ", "spin": 0, "S²": 0.27, "highest_filled_level_eV": -2.96, "dipole_D": 1.52, "next_configuration_eV": 0.45, "starts_tried": 12}, {"distance_Å": 0.6, "screening": 0.0692, "electrons": "24 σ, 24 π, 8 δ", "spin": 0, "S²": 0.0, "highest_filled_level_eV": -2.83, "dipole_D": 3.87, "next_configuration_eV": 0.29, "starts_tried": 12}, {"distance_Å": 0.7, "screening": 0.0515, "electrons": "24 σ, 24 π, 8 δ", "spin": 0, "S²": 0.0, "highest_filled_level_eV": -2.68, "dipole_D": 3.97, "spin_in_other_methods": {"Hartree–Fock": 2}, "next_configuration_eV": 0.17, "starts_tried": 12}, {"distance_Å": 0.8, "screening": 0.0382, "electrons": "24 σ, 24 π, 8 δ", "spin": 0, "S²": 0.41, "highest_filled_level_eV": -2.6, "dipole_D": 2.39, "spin_in_other_methods": {"Hartree–Fock": 2}, "next_configuration_eV": 0.04, "starts_tried": 12}, {"distance_Å": 0.9, "screening": 0.0283, "electrons": "24 σ, 24 π, 8 δ", "spin": 2, "S²": 2.0, "highest_filled_level_eV": -2.64, "dipole_D": 0.54, "spin_in_other_methods": {"LDA": 0, "PBE0": 0, "ωB97M-V": 0}, "next_configuration_eV": 0.02, "starts_tried": 13}, {"distance_Å": 1.0, "screening": 0.0211, "electrons": "24 σ, 24 π, 8 δ", "spin": 2, "S²": 2.0, "highest_filled_level_eV": -2.65, "dipole_D": 0.98, "starts_tried": 13}, {"distance_Å": 1.1, "screening": 0.0159, "electrons": "24 σ, 24 π, 8 δ", "spin": 2, "S²": 2.0, "highest_filled_level_eV": -2.58, "dipole_D": 1.26, "starts_tried": 13}, {"distance_Å": 1.2, "screening": 0.0118, "electrons": "24 σ, 24 π, 8 δ", "spin": 0, "S²": 0.0, "highest_filled_level_eV": -1.97, "dipole_D": -0.88, "spin_in_other_methods": {"Hartree–Fock": 2}, "next_configuration_eV": 0.28, "starts_tried": 12}, {"distance_Å": 1.3, "screening": 0.0084, "electrons": "24 σ, 24 π, 8 δ", "spin": 0, "S²": 0.0, "highest_filled_level_eV": -2.2, "dipole_D": 0.02, "next_configuration_eV": 0.69, "starts_tried": 8}, {"distance_Å": 1.4, "screening": 0.00569, "electrons": "24 σ, 24 π, 8 δ", "spin": 0, "S²": 0.0, "highest_filled_level_eV": -2.42, "dipole_D": 0.9, "starts_tried": 8}, {"distance_Å": 1.5, "screening": 0.00346, "electrons": "24 σ, 24 π, 8 δ", "spin": 0, "S²": 0.0, "highest_filled_level_eV": -2.62, "dipole_D": 1.75, "starts_tried": 8}, {"distance_Å": 1.6, "screening": 0.00159, "electrons": "24 σ, 24 π, 8 δ", "spin": 0, "S²": 0.0, "highest_filled_level_eV": -2.8, "dipole_D": 2.56, "starts_tried": 8}, {"distance_Å": 1.8, "screening": -0.00133, "electrons": "24 σ, 24 π, 8 δ", "spin": 0, "S²": 0.0, "highest_filled_level_eV": -3.05, "dipole_D": 4.05, "starts_tried": 8}, {"distance_Å": 2.0, "screening": -0.0034, "electrons": "24 σ, 24 π, 8 δ", "spin": 0, "S²": 0.0, "highest_filled_level_eV": -3.16, "dipole_D": 5.36, "starts_tried": 8}]}, "convergence_with_the_basis": [{"distance_Å": 0.125, "r²SCAN_eV": {"double_zeta": 2569.0, "triple_zeta": 2567.8, "quadruple_zeta": 2567.5}, "triple_over_quadruple_in_%": 0.0}, {"distance_Å": 0.35, "r²SCAN_eV": {"double_zeta": 349.2, "triple_zeta": 348.4, "quadruple_zeta": 348.1}, "triple_over_quadruple_in_%": 0.1}, {"distance_Å": 0.9, "r²SCAN_eV": {"double_zeta": 25.12, "triple_zeta": 24.89, "quadruple_zeta": 24.84}, "triple_over_quadruple_in_%": 0.2}, {"distance_Å": 1.4, "r²SCAN_eV": {"double_zeta": 3.28, "triple_zeta": 3.22, "quadruple_zeta": 3.21}, "triple_over_quadruple_in_%": 0.3}], "against_VASP": {"about": "How close VASP's PAW files can come. These are other runs than those above: r²SCAN without spin and with Fermi smearing of 0.3 eV, for the pair and its atoms, so that both codes treat spin and occupations alike. The values are free energies. VASP had its PBE-made files, a cubic box of 11 Å and the stated cutoff. Its error is against PySCF with all electrons, and includes those of its frozen cores, its overlapping spheres, its cutoff and its box, and that of PySCF's basis. The box's reached 3.5% in tests with Cs, at 3 eV. VASP's error is given as a percentage only where the all-electron repulsion is over 3 eV. A null is a run that didn't converge or finish, as VASP's may not where its spheres overlap far.", "values": [{"distance_Å": 0.4, "all_electrons_eV": 252.7, "VASP_eV": {"H and Cs_sv at 400 eV": 184.9, "H_h_GW and Cs_sv_GW at 900 eV": 185.4}, "error_in_%": {"H and Cs_sv at 400 eV": -26.8, "H_h_GW and Cs_sv_GW at 900 eV": -26.6}}, {"distance_Å": 0.45, "all_electrons_eV": 189.9, "VASP_eV": {"H and Cs_sv at 400 eV": 149.2, "H_h_GW and Cs_sv_GW at 900 eV": 149.4}, "error_in_%": {"H and Cs_sv at 400 eV": -21.4, "H_h_GW and Cs_sv_GW at 900 eV": -21.3}}, {"distance_Å": 0.5, "all_electrons_eV": 146.2, "VASP_eV": {"H and Cs_sv at 400 eV": 121.1, "H_h_GW and Cs_sv_GW at 900 eV": 121.0}, "error_in_%": {"H and Cs_sv at 400 eV": -17.1, "H_h_GW and Cs_sv_GW at 900 eV": -17.2}}, {"distance_Å": 0.6, "all_electrons_eV": 90.43, "VASP_eV": {"H and Cs_sv at 400 eV": 80.62, "H_h_GW and Cs_sv_GW at 900 eV": 80.12}, "error_in_%": {"H and Cs_sv at 400 eV": -10.8, "H_h_GW and Cs_sv_GW at 900 eV": -11.4}}, {"distance_Å": 0.7, "all_electrons_eV": 57.41, "VASP_eV": {"H and Cs_sv at 400 eV": 54.04, "H_h_GW and Cs_sv_GW at 900 eV": 53.48}, "error_in_%": {"H and Cs_sv at 400 eV": -5.9, "H_h_GW and Cs_sv_GW at 900 eV": -6.8}}, {"distance_Å": 0.8, "all_electrons_eV": 36.92, "VASP_eV": {"H and Cs_sv at 400 eV": 36.35, "H_h_GW and Cs_sv_GW at 900 eV": 36.03}, "error_in_%": {"H and Cs_sv at 400 eV": -1.5, "H_h_GW and Cs_sv_GW at 900 eV": -2.4}}, {"distance_Å": 0.9, "all_electrons_eV": 24.05, "VASP_eV": {"H and Cs_sv at 400 eV": 24.53, "H_h_GW and Cs_sv_GW at 900 eV": 24.53}, "error_in_%": {"H and Cs_sv at 400 eV": 2.0, "H_h_GW and Cs_sv_GW at 900 eV": 2.0}}, {"distance_Å": 1.0, "all_electrons_eV": 15.87, "VASP_eV": {"H and Cs_sv at 400 eV": 16.6, "H_h_GW and Cs_sv_GW at 900 eV": 16.74}, "error_in_%": {"H and Cs_sv at 400 eV": 4.6, "H_h_GW and Cs_sv_GW at 900 eV": 5.5}}, {"distance_Å": 1.1, "all_electrons_eV": 10.51, "VASP_eV": {"H and Cs_sv at 400 eV": 11.19, "H_h_GW and Cs_sv_GW at 900 eV": 11.23}, "error_in_%": {"H and Cs_sv at 400 eV": 6.4, "H_h_GW and Cs_sv_GW at 900 eV": 6.8}}, {"distance_Å": 1.2, "all_electrons_eV": 6.874, "VASP_eV": {"H and Cs_sv at 400 eV": 7.423, "H_h_GW and Cs_sv_GW at 900 eV": 7.278}, "error_in_%": {"H and Cs_sv at 400 eV": 8.0, "H_h_GW and Cs_sv_GW at 900 eV": 5.9}}, {"distance_Å": 1.3, "all_electrons_eV": 4.314, "VASP_eV": {"H and Cs_sv at 400 eV": 4.752, "H_h_GW and Cs_sv_GW at 900 eV": 4.501}, "error_in_%": {"H and Cs_sv at 400 eV": 10.2, "H_h_GW and Cs_sv_GW at 900 eV": 4.3}}, {"distance_Å": 1.4, "all_electrons_eV": 2.461, "VASP_eV": {"H and Cs_sv at 400 eV": 2.812, "H_h_GW and Cs_sv_GW at 900 eV": 2.561}}, {"distance_Å": 1.5, "all_electrons_eV": 1.092, "VASP_eV": {"H and Cs_sv at 400 eV": 1.376, "H_h_GW and Cs_sv_GW at 900 eV": 1.175}}]}, "notes_on_the_results": {"doubts": ["At 0.3 Å a coupled-cluster amplitude is over 0.25, so one determinant describes the pair poorly, and MP2 and CCSD(T) are less sure there."]}, "run_times": ["a free atom's levels in PySCF, in r²SCAN and then Hartree–Fock, to choose its frozen core, 2 runs (1 atoms): 2 to 6 s each on 16 vCPUs (AMD EPYC).", "all-electron runs of a free atom in PySCF: a search of its configurations in r²SCAN, and then LDA, PBE0, ωB97M-V, Hartree–Fock, MP2 and CCSD(T), 2 runs (1 atoms): 9 to 73 s each on 16 vCPUs (AMD EPYC).", "all-electron runs of the pair at each distance in PySCF: a search of its configurations in r²SCAN, and then LDA, PBE0, ωB97M-V, Hartree–Fock, MP2 and CCSD(T) (2 atoms): 1,564 s on 32 vCPUs (AMD EPYC).", "a search of the pair's configurations, in all-electron Hartree–Fock in PySCF (2 atoms): 326 s on 16 vCPUs (AMD EPYC).", "all-electron r²SCAN single points without spin in PySCF, of the pair and its atoms (2 atoms): 56 s on 16 vCPUs (AMD EPYC)."]}